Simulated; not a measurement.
{"compound": "Fe(C8H9O2)2", "formula": "C16H18FeO4", "g_per_mol": 330.2, "ligands_with_charges_guessed_from_their_bond_lengths": {"C8H9O2": "CCOC([O-])=C1C=CC=C1, bound by 5 C"}, "crystal": "The start is a measured structure (at 100 K, Petrov et al., 2013, doi:10.1021/om4004972; COD 4081558). As it's used here, it's in P2_1/c and is made of molecules, with 4 C16H18FeO4 in a primitive cell.", "method": "Plane-wave PAW DFT in VASP 6.6.1, at 520 eV, without spin–orbit coupling. rev-vdW-DF2 relaxed the crystal, with its cell and in its starting symmetry unless a mode at Γ proved clearly unstable, and the free molecule. r²SCAN-D4, r²SCAN+rVV10 and, in all but the dearest crystals, PBE0-D4 are single points on those structures. The compound is taken to stay this crystal and to evaporate whole: melting, other crystal forms, the loss of a ligand and decomposition weren't calculated, so a value doesn't show that it can be sublimed. Each molecule is in a cube that keeps it over 9 Å from its images, with a dipole correction. The crystal's k-mesh is 2×2×2 for its energies, in a primitive cell of 10.1×10.7×13.7 Å, and repeats over at least 10.5 Å for its relaxation. PBE0's exact exchange is cut off at 7 Å in both phases. No larger or smaller molecule was tried in the vapour. Its vibrations weren't calculated, so it has no vapour pressure, and the crystal's stability is untested.", "known_errors": ["In a check against measurements, rev-vdW-DF2 met our marks for enthalpies and temperatures, but missed our mark for changes between like compounds. They're mostly halides, carbonyls, cyclopentadienyls and β-diketonates, with no amide or alkoxide. Some vibrations, single points and gases' shapes were redone after its first scores.", "On 69 measured crystals the enthalpy's mean error was 13% in rev-vdW-DF2, 13% in r²SCAN-D4, 19% in r²SCAN+rVV10 and 11% in PBE0-D4, with biases of +8%, +3%, +17% and +3%. Part of that is the measurements', as two of one compound differ by 13% on average, in the 39 that have several. In rev-vdW-DF2 the change between 92 like pairs was off by 14 kJ/mol (81% of its mean size), with the right sign in 40 of the 53 changes of 10 kJ/mol or more.", "On 29, the kelvins at which a measured pressure is reached were off by 8%, 12%, 8% and 12%, in that order of methods, and the pressures by a mean 1.0, 1.6, 1.0 and 1.7 powers of ten. For the 16 metal-organics, hypothetical packings included, log10 of the calculated pressure over the measured one averaged +1.2, +1.9, +0.1 and +2.4, and 9 M(acac)3's entropies of sublimation were 12 to 20% too high, which r²SCAN+rVV10's high enthalpies offset.", "Hypothetical packings were off by 24% in 25 enthalpies and 15% in 6 temperatures, in rev-vdW-DF2. The worst temperature, ZrBr4's, was off by -44%.", "A second DFT program, our DFT code, repeated 44 early crystals' static energies on the same structures. It differed by a mean 1.5% in r²SCAN+rVV10, but was always lower in rev-vdW-DF2: by 4 to 7% for compounds with carbon, and by up to 18% for halides.", "In small crystals, 680 eV (six tested) or finer grids (five) moved the static energies by 0.6% at most. Another 3 Å on the least vacuum and the mesh's least repeat (eleven) moved them by up to 0.3%, or 2% in SbI3. A larger cell for the vibrations moved six crystals' entropies by up to 1.6%, and their lowest optical modes by up to 7%, but in 39 whose first cell had forces of over 0.04 eV/Å it moved the entropy by up to 6%, and in 17 of those a low mode by 10 to 58%. ", "For a random 30 early molecules of over 35 atoms, a longer search of the gas's shapes, from another seed, gained at most 0.6 kJ/mol (0.3% of the static energy). "], "spin": {"net_unpaired_electrons": "0", "about": "No other spin of the crystal's own molecule was calculated."}, "sublimation": [{"change": "Fe(C8H9O2)2, crystal → Fe(C8H9O2)2, gas", "static_energy_kJ_per_mol": {"rev-vdW-DF2": 126.6, "r²SCAN-D4": 114.2, "r²SCAN+rVV10": 134.1, "PBE0-D4": 108.0, "range": "26.1 kJ/mol, 22% of their mean size"}, "enthalpy_at_298_K_kJ_per_mol_guessed_as_2RT_less": {"rev-vdW-DF2": 121.7, "r²SCAN-D4": 109.3, "r²SCAN+rVV10": 129.1, "PBE0-D4": 103.0, "range": "26.1 kJ/mol, 23% of their mean size"}}], "parts_of_the_first_static_energy_kJ_per_mol": {"parting_the_rigid_molecules_in_rev-vdW-DF2": 133.1, "their_relaxing_in_the_gas_in_rev-vdW-DF2": -6.4, "the_D4_term_of_r²SCAN-D4": 69.9, "the_D4_term_of_PBE0-D4": 115.6}, "in_rev-vdW-DF2": {"mean_bonds_Å": {"measured": {"Fe–C": 2.053}, "relaxed_crystal": {"Fe–C": 2.042}, "gas": {"Fe–C": 2.037}}, "crystal": {"density_g_per_cm3": 1.536, "short_contacts_between_molecules_Å": {"O···H": 2.41, "C···H": 2.74, "O···C": 3.13, "Fe···C": 4.28}, "space_group": "P2_1/c", "hall_symbol": "-P 2ybc", "cell_Å_and_degrees": [13.721, 10.085, 10.671, 90.0, 104.826, 90.0], "fractional_sites": "Fe 0.8613 0.2041 0.1944; O 0.7770 0.5377 0.2809; O 0.6136 0.3576 0.0175; O 0.7913 0.5592 0.0739; O 0.6034 0.3216 0.2250; C 0.8151 0.5038 0.1934; C 0.6381 0.2953 0.1198; C 0.7064 0.7228 0.9222; C 0.4986 0.4383 0.3363; C 0.7152 0.6643 0.0546; C 0.5367 0.4363 0.2154; C 0.0035 0.2365 0.3087; C 0.0031 0.2396 0.1739; C 0.8209 0.0199 0.2444; C 0.8208 0.0232 0.1099; C 0.9353 0.3356 0.3305; C 0.9347 0.3412 0.1116; C 0.7517 0.1179 0.2661; C 0.7521 0.1237 0.0473; C 0.8931 0.4011 0.2089; C 0.7088 0.1824 0.1438; H 0.7776 0.7679 0.9148; H 0.6491 0.8020 0.9035; H 0.6840 0.6471 0.8461; H 0.4614 0.3441 0.3486; H 0.4438 0.5195 0.3287; H 0.5607 0.4547 0.4233; H 0.7399 0.7379 0.1326; H 0.6442 0.6193 0.0636; H 0.4759 0.4281 0.1259; H 0.5809 0.5257 0.2079; H 0.0468 0.1683 0.3810; H 0.0464 0.1739 0.1275; H 0.8673 0.9554 0.3177; H 0.8666 0.9615 0.0637; H 0.9159 0.3582 0.4208; H 0.9155 0.3677 0.0094; H 0.7328 0.1392 0.3572; H 0.7344 0.1505 0.9452"}, "gas": {"Fe(C8H9O2)2": {"search": "The learned potential OrbMol-v2 relaxed 40 shaken starts, with any groups turned, and no other isomer tried. DFT relaxed the shape that it has in the crystal's start, and the potential's lowest. They ended within 0.3 kJ/mol.", "ligand_atoms_at_bonding_distance": "Fe has 10 C", "dipole_D": 2.22, "structure_Å": "Fe -1.365 -0.800 0.315; O 2.405 -0.203 0.626; O 0.661 2.001 -1.332; O 1.931 -0.966 -1.472; O 0.509 2.396 0.909; C 1.700 -0.853 -0.140; C 0.065 1.888 -0.267; C 3.033 -0.342 -3.495; C 2.176 3.396 2.294; C 3.047 -0.187 -1.991; C 1.816 3.038 0.870; C -1.235 -2.402 1.572; C -1.458 -2.838 0.224; C -3.086 0.174 0.824; C -3.069 -0.120 -0.580; C -0.030 -1.635 1.601; C -0.393 -2.344 -0.590; C -1.942 0.975 1.128; C -1.914 0.496 -1.153; C 0.500 -1.605 0.263; C -1.218 1.184 -0.098; H 3.140 -1.397 -3.788; H 3.868 0.225 -3.932; H 2.094 0.049 -3.913; H 1.434 4.078 2.733; H 3.157 3.893 2.313; H 2.237 2.490 2.914; H 3.975 -0.567 -1.536; H 2.904 0.858 -1.685; H 1.748 3.922 0.217; H 2.531 2.328 0.433; H -1.888 -2.596 2.419; H -2.311 -3.418 -0.125; H -3.825 -0.179 1.539; H -3.793 -0.735 -1.110; H 0.419 -1.140 2.459; H -0.272 -2.476 -1.661; H -1.647 1.351 2.104; H -1.587 0.455 -2.189"}}}, "run_times": ["r²SCAN single point on a molecule, to choose its spin, in VASP (39 atoms): 76 s on 16 vCPUs (AMD EPYC).", "rev-vdW-DF2 relaxation of a crystal and its cell in VASP (156 atoms): 1,567 s on 16 vCPUs (AMD EPYC).", "single points on a crystal, up to r²SCAN+rVV10, in VASP (156 atoms): 1,039 s on 16 vCPUs (Intel Xeon).", "single points on a crystal, up to PBE0, in VASP (156 atoms): 11,683 s on 32 vCPUs (Intel Xeon).", "rev-vdW-DF2 single point on a molecule in its crystal's shape, in VASP (39 atoms): 223 s on 16 vCPUs (AMD EPYC).", "a search of a molecule's shapes, with the learned potential OrbMol-v2 (39 atoms): 426 s on 8 vCPUs (AMD EPYC).", "rev-vdW-DF2 relaxation of a molecule in VASP, 2 runs (39 atoms): 1,412 to 2,984 s each on 16 vCPUs (AMD EPYC, Intel Xeon).", "single points on a molecule, up to r²SCAN+rVV10, in VASP (39 atoms): 777 s on 16 vCPUs (AMD EPYC).", "single points on a molecule, up to PBE0, in VASP (39 atoms): 454 s on 16 vCPUs (Intel Xeon)."]}